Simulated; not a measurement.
{"formula": "ZnIn2Se4", "space_group": "I-4", "property": "effective masses", "method": {"name": "r²SCAN+rVV10 without spin–orbit coupling or phonons, as the bare bands' conductivity masses, averaged over each edge's carriers at 300 K", "program": "The DFT code and BoltzTraP2 26.3.1", "known_error": "In our tests against HSE06 with spin–orbit coupling, r²SCAN's mean masses were 8% off for the electrons of 12 semiconductors and 13% off for the holes of nine, which were mostly too light."}, "notes": ["A carrier's mass is the harmonic mean over directions.", "The distance to the next band is the least at one k-point, among the states within 0.1 eV of the edge.", "Spin–orbit coupling on its heavy atoms can change the masses markedly.", "Spin–orbit coupling splits a degenerate valence top, and can make the holes' density-of-states mass lighter.", "The remaining notes are on the crystal's structure and ground state.", "The gap in r²SCAN+rVV10 is typically 20 to 30% too narrow, by our tests."], "values": {"electron_mass_mₑ": 0.15, "electron_masses_by_direction_mₑ": {"in the ab plane": 0.14, "along c": 0.18}, "electron_density_of_states_mass_mₑ": 0.15, "effective_density_of_conduction_states_at_300_K_per_cm3": 1.4e+18, "conduction_bottom_at": "Γ", "distance_to_the_next_conduction_band_eV": 1.39, "hole_mass_mₑ": 0.69, "hole_masses_by_direction_mₑ": {"in the ab plane": 0.65, "along c": 0.78}, "hole_density_of_states_mass_mₑ": 1.7, "effective_density_of_valence_states_at_300_K_per_cm3": 5.7e+19, "valence_top_at": "Γ", "distance_to_the_next_valence_band_eV": 0.0}, "structure": {"cell": {"a": 5.705, "c": 11.526}, "sites": [["Zn", "2a", 0, 0, 0], ["In", "2b", 0, 0, 0.5], ["In", "2c", 0, 0.5, 0.25], ["Se", "8g", 0.2154, 0.2634, 0.8685]], "relaxed_in": "r²SCAN+rVV10", "starting_structure": "a measured one from the Crystallography Open Database"}, "ground_state": {"method": "r²SCAN+rVV10", "program": "dft", "energy_above_hull_meV_per_atom": 0, "magnetic_order": "none"}, "notes_on_the_results": {"notes": ["Two bands meet at the valence top."]}, "run_times": {"this_property": ["r²SCAN+rVV10 single point with band energies (7 atoms, 4×4×4 k-mesh, bands at 48 k-points): 15 s on 4 vCPUs (AMD EPYC).", "r²SCAN+rVV10 single point with band energies, 5 runs (7 atoms, 4×4×4 k-mesh): from 10 s (bands at 217 k-points) to 24 s (bands at 320 k-points) on 16 vCPUs (AMD EPYC), summing to 78 s.", "BoltzTraP2, band interpolation and Boltzmann transport (7 atoms, 4 bands, 760 irreducible k-points): 17 s on 4 vCPUs (AMD EPYC).", "Together these used 23 vCPU-minutes."]}}